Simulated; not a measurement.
{"formula": "Ba12RhAu5", "space_group": "C2/m", "property": "orbital make-up of the electronic states", "method": {"name": "r²SCAN+rVV10, with Löwdin's projections of the states", "program": "our DFT code", "known_error": "In our tests on 61 crystals, our DFT code and VASP agreed within 0.05 eV on a centre and 1 point on a share nine times in ten, but another choice of orbitals often changes a share by 10 to 60% of itself, and typically moves a centre by 0.1 eV, or by 0.3 for an early metal's d and 0.7 for a metal's p."}, "notes": ["Our DFT code projects the states on free atoms' orbitals, made orthogonal by Löwdin's method, and our own script averages over energy, so counts and shares are approximate.", "A shell's centre is the mean energy of the middle 80% of its filled states, over all its element's atoms, and its marks are the means around their 10% and 90% points. Its count includes its share of the bonds, so a formally empty shell has one too.", "Energies are from the Fermi level, and states are counted down to −12 eV, or −17 for Ba 5p. A shell may have gaps between its marks, so its centre is a mean and needn't be a level. Weight in a distant band can pull a mark far out, and the centre too.", "Densities of states are of both spins, and are converged to about 5%, except beside narrow peaks and in dips. Those at the Fermi level are averaged over about 0.1 eV, so beside a steep edge they take in its tail.", "The rest of the states lies in shells that aren't named, such as most elements' outer s, or in no orbital, as between the atoms. Most metals' empty p shells aren't projected on, so their neighbours' counts and shares take in part of that weight.", "The empty d shell of Ba is projected on for the shares, and not for the counts.", "The d shell of Ba is wide enough to take in part of the neighbours' states, so its weight at the Fermi level can be too high.", "These states are calculated without spin–orbit coupling, which would split Au 5d and Ba 5p."], "structure": {"cell": {"a": 8.096, "b": 14.013, "c": 15.267, "beta": 100.18}, "sites": [["Ba", "4i", 0.1282, 0, 0.3841], ["Ba", "4i", 0.2754, 0, 0.8871], ["Ba", "8j", 0.1265, 0.3334, 0.379], ["Ba", "8j", 0.1943, 0.1567, 0.1128], ["Rh", "2a", 0, 0, 0], ["Au", "2d", 0, 0.5, 0.5], ["Au", "4g", 0, 0.3334, 0], ["Au", "4h", 0, 0.1685, 0.5]], "relaxed_in": "r²SCAN+rVV10", "starting_structure": "a calculated one from the Alexandria database"}, "values": {"filled_shells": {"Ba 5p": {"electrons_per_atom": 6.0, "centre_eV": -14.45, "lower_mark_eV": -14.7, "upper_mark_eV": -14.2}, "Rh 4d": {"electrons_per_atom": 9.1, "centre_eV": -1.92, "lower_mark_eV": -2.0, "upper_mark_eV": -1.7}, "Au 5d": {"electrons_per_atom": 9.8, "centre_eV": -4.97, "lower_mark_eV": -5.1, "upper_mark_eV": -4.8}}, "states_at_the_fermi_level_per_eV_per_atom": 0.76, "mean_states_per_eV_per_atom_in_ranges_from_the_fermi_level": {"−1.5 to 0 eV": 0.57, "−0.3 to 0 eV": 0.68, "0 to 0.3 eV": 0.99, "0 to 1.5 eV": 1.55}, "shares_at_the_fermi_level_percent": {"Ba 5d": 66, "Rh 4d": 1, "Au 5d": 1, "the rest": 32}, "states_at_the_fermi_level_per_eV_per_atom_of_its_element": {"Ba 5d": 0.76, "Rh 4d": 0.11, "Au 5d": 0.022}}, "ground_state": {"method": "r²SCAN+rVV10", "program": "our DFT code", "energy_above_hull_meV_per_atom": 22, "magnetic_order": "none"}, "notes_on_the_results": {"notes": ["Within 1.5 eV of the Fermi level the density of states, per eV and atom and averaged over about 0.1 eV, is highest (2.31) at +1.15 eV. Within 1.5 eV of the Fermi level it is lowest (0.15) at the lower end of that range."]}, "run_times": {"this_property": ["Our DFT code, r²SCAN+rVV10 single point with density of states, 2 runs (18 atoms, 75 k-points, 500-point k-mesh for the density of states): 2.5 to 2.7 min each on 16 vCPUs (AMD EPYC).", "Of these, the runs added for the analysis of the shells (methods run: r²SCAN+rVV10) used 39 vCPU-minutes.", "Of these, the runs added for the analysis of the Fermi level (methods run: r²SCAN+rVV10) used 43 vCPU-minutes.", "A calculation may also rest on runs that weren't added for it."]}}